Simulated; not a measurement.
{"formula": "RbNa2AuO2", "space_group": "Pnnm", "property": "effective masses", "method": {"name": "r²SCAN without spin–orbit coupling or phonons, as the bare bands' conductivity masses, averaged over each edge's carriers at 300 K", "program": "The DFT code and BoltzTraP2 26.3.1", "known_error": "We have no test on bands as narrow as its holes', whose masses depend strongly on the functional, and whose real carriers often hop as small polarons, while in our tests the electrons' masses of 12 semiconductors were 8% off HSE06's."}, "notes": ["A carrier's mass is the harmonic mean over directions.", "The distance to the next band is the least at one k-point, among the states within 0.1 eV of the edge.", "Spin–orbit coupling on its heavy atoms can change the masses markedly.", "Coordinates of k are in the reciprocal axes of the conventional cell.", "The remaining notes are on the crystal's structure and ground state.", "In our tests on compounds of Rh, Ir, Pd, Pt or Au with oxygen or a halogen, the gap in r²SCAN was typically 30 to 50% narrower than HSE06's, which may itself be too wide.", "With spin–orbit coupling a gap in r²SCAN is usually too narrow, so it needn't be nearer the real one than the gap without."], "structure": {"cell": {"a": 5.631, "b": 9.89, "c": 4.046}, "sites": [["Rb", "2a", 0, 0, 0], ["Na", "4g", 0.4334, 0.2267, 0], ["Au", "2c", 0, 0.5, 0], ["O", "4g", 0.2249, 0.658, 0]], "relaxed_in": "r²SCAN", "starting_structure": "a measured one from the Crystallography Open Database"}, "values": {"electron_mass_mₑ": 0.8, "electron_masses_by_direction_mₑ": {"along c": 0.43, "along a": 0.91, "along b": 3.4}, "electron_density_of_states_mass_mₑ": 2.1, "effective_density_of_conduction_states_at_300_K_per_cm3": 7.4e+19, "conduction_bottom_at": "near k = (0, 0, 0.47)", "distance_to_the_next_conduction_band_eV": 0.0, "hole_mass_mₑ": 14, "hole_masses_by_direction_mₑ": {"along a": 12, "along c": 14, "along b": 19}, "hole_density_of_states_mass_mₑ": 23, "effective_density_of_valence_states_at_300_K_per_cm3": 2.8e+21, "valence_top_at": "zone-boundary point k = (0, 0.5, 0.5)", "distance_to_the_next_valence_band_eV": 0.0}, "ground_state": {"method": "r²SCAN", "program": "dft", "energy_above_hull_meV_per_atom": 0, "magnetic_order": "none"}, "notes_on_the_results": {"notes": ["Two bands meet at the valence top."]}, "run_times": {"this_property": ["r²SCAN single point with band energies, 2 runs (12 atoms, 40 k-points): 9 s (bands at 1 k-point) and 14 s (bands at 54 k-points) on 4 vCPUs (AMD EPYC).", "r²SCAN single point with band energies, 5 runs (12 atoms, 40 k-points): from 6 s (bands at 272 k-points) to 15 s (bands at 320 k-points) on 16 vCPUs (AMD EPYC), summing to 51 s.", "BoltzTraP2, band interpolation and Boltzmann transport (12 atoms, 6 bands, 783 irreducible k-points): 22 s on 4 vCPUs (AMD EPYC).", "Together these used 17 vCPU-minutes."]}}